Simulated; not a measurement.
{"formula": "NaTlGa2Te4", "space_group": "I422", "property": "band gap", "method": {"name": "HSE06, without phonons or spin–orbit coupling, but for the values that name the coupling", "program": "dft", "known_error": "In our tests on 56 compounds of Tl, Pb or Bi, HSE06 without spin–orbit coupling missed the measured gap by 0.5 eV on average, and was usually too wide."}, "notes": ["HSE06's band edges were sought on its k-mesh, at points where the ground state's bands lie at or near their edges, and where its own levels pointed to a narrower gap. So a place that symmetry doesn't fix is usually taken from those bands, and is only rough.", "The change that spin–orbit coupling makes to the gap is from HSE06 made self-consistent with it.", "In our tests on 16 gaps under 4 eV, HSE06 with the coupling was 0.2 eV narrower than measured on average, and it can be 1 eV narrower in an ionic crystal.", "Coordinates of k are in the reciprocal axes of the conventional cell."], "structure": {"cell": {"a": 8.304, "c": 6.831}, "sites": [["Na", "2a", 0, 0, 0], ["Tl", "2b", 0, 0, 0.5], ["Ga", "4c", 0, 0.5, 0], ["Te", "8j", 0.3276, 0.8276, 0.25]], "relaxed_in": "r²SCAN+rVV10", "starting_structure": "a calculated one from the Open Quantum Materials Database"}, "values": {"band_gap_eV": 1.58, "gap_type": "indirect", "valence_top_at": "near k = (0.28, 0.28, 0)", "conduction_bottom_at": "near k = (0.5, 0.5, 0.26)", "least_direct_gap_eV": 1.73, "least_direct_gap_at": "near k = (0.5, 0.5, 0.26)", "band_gap_with_spin_orbit_eV": 1.37, "least_direct_gap_with_spin_orbit_eV": 1.42}, "ground_state": {"method": "r²SCAN+rVV10", "program": "dft", "energy_above_hull_meV_per_atom": 0, "band_gap_eV": 1.21, "band_gap_with_spin_orbit_eV": 1.04, "magnetic_order": "none"}, "run_times": {"this_property": ["HSE06 single point with band energies, 2 runs (8 atoms): 16 s (3×3×3 k-mesh, bands at 3 k-points) and 26 s (4×4×4 k-mesh, bands at 6 k-points) on 16 vCPUs (Intel Xeon).", "HSE06+SOC single point with band energies (8 atoms, 3×3×3 k-mesh, bands at 3 k-points): 1.9 min on 16 vCPUs (Intel Xeon).", "Together these used 41 vCPU-minutes."]}}